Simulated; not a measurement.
{"formula": "Cu4Au", "space_group": "I4/m", "property": "orbital make-up of the electronic states", "method": {"name": "r²SCAN, with Löwdin's projections of the states", "program": "our DFT code", "known_error": "In our tests on 61 crystals, our DFT code and VASP agreed within 0.05 eV on a centre and 1 point on a share nine times in ten, but another choice of orbitals often changes a share by 10 to 60% of itself, and typically moves a centre by 0.1 eV, or by 0.3 for an early metal's d and 0.7 for a metal's p."}, "notes": ["Our DFT code projects the states on free atoms' orbitals, made orthogonal by Löwdin's method, and our own script averages over energy, so counts and shares are approximate.", "A shell's centre is the mean energy of the middle 80% of its filled states, over all its element's atoms, and its marks are the means around their 10% and 90% points. Its count includes its share of the bonds, so a formally empty shell has one too.", "Energies are from the Fermi level, and states are counted down to −12 eV. A shell may have gaps between its marks, so its centre is a mean and needn't be a level. Weight in a distant band can pull a mark far out, and the centre too.", "Densities of states are of both spins, and are converged to about 5%, except beside narrow peaks and in dips. Those at the Fermi level are averaged over about 0.1 eV, so beside a steep edge they take in its tail.", "These states are calculated without spin–orbit coupling, which would split Au 5d."], "caution": "Some of these results are doubtful; see the notes after them.", "values": {"filled_shells": {"Cu 3d": {"electrons_per_atom": 9.8, "centre_eV": -2.81, "lower_mark_eV": -4.5, "upper_mark_eV": -1.8}, "Au 5d": {"electrons_per_atom": 9.7, "centre_eV": -5.21, "lower_mark_eV": -6.4, "upper_mark_eV": -2.3}}, "states_at_the_fermi_level_per_eV_per_atom": 0.28, "mean_states_per_eV_per_atom_in_ranges_from_the_fermi_level": {"−1.5 to 0 eV": 0.32, "−0.3 to 0 eV": 0.28, "0 to 0.3 eV": 0.28, "0 to 1.5 eV": 0.27}, "shares_at_the_fermi_level_percent": {"Cu 3d": 28, "Au 5d": 6, "the rest": 66}, "states_at_the_fermi_level_per_eV_per_atom_of_its_element": {"Cu 3d": 0.097, "Au 5d": 0.079}}, "structure": {"cell": {"a": 5.894, "c": 3.669}, "sites": [["Cu", "8h", 0.1926, 0.4042, 0], ["Au", "2a", 0, 0, 0]], "relaxed_in": "r²SCAN", "starting_structure": "a calculated one from the Alexandria database"}, "ground_state": {"method": "r²SCAN", "program": "our DFT code", "energy_above_hull_meV_per_atom": 10, "magnetic_order": "none"}, "notes_on_the_results": {"notes": ["Within 1.5 eV of the Fermi level the density of states, per eV and atom and averaged over about 0.1 eV, is highest (0.62) at the lower end of that range. Within 1.5 eV of the Fermi level it is lowest (0.26) at +1.05 eV.", "The rest of the states lies in shells that aren't named, such as most elements' outer s, or in no orbital, as between the atoms. At the Fermi level it is so large that the named shells are a poor description. Most metals' empty p shells aren't projected on, so their neighbours' counts and shares take in part of that weight."]}, "run_times": {"this_property": ["Our DFT code, r²SCAN single point with density of states (5 atoms, 11×11×11 k-mesh, 21×21×21 k-mesh for the density of states): 21 s on 16 vCPUs (AMD EPYC)."]}}